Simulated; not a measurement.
{"formula": "NaLuS2", "space_group": "R-3m", "property": "relaxed structure and ground state", "method": {"name": "OFR2", "program": "VASP 6.6.1", "in_general": "The crystal is relaxed with density functional theory in VASP, a plane-wave PAW code, using OFR2, a meta-GGA functional that takes the density's Laplacian in place of the orbitals' kinetic energy, with spin. DFT starts from a learned potential's guess (PET-MAD or PET-OMat) where that lies near the starting structure, and from the starting structure too where the guess goes far. A few collinear magnetic orders are tried wherever a moment survives, and the relaxation keeps the starting symmetry unless such an order lowers it. All this is at 0 K, for perfectly ordered crystals, without zero-point energy, spin–orbit coupling, a Hubbard U or long-range dispersion forces. VASP gives the energies, forces and stresses, and our own optimiser moves the atoms and the cell, with the stress corrected for the finite cutoff. In our tests 14 of 17 magnets with up to four atoms gave a result, for 4 to 38 core-hours each, and most larger ones hadn't after three hours on 16 CPUs. Its stress missed its energy's slope by enough to move the volumes of elemental H, Mn and Fe by 4 to 5%, and its forces on Zr were noisy by up to 0.08 eV/Å. Two elements that it doesn't take here converged in it to energies that seem too low by over 0.1 eV per atom, and a compound could do the same.", "caveats": ["In our tests this functional took one or more elements, which it isn't run on, to energies that seem too low by over 0.1 eV per atom. A compound could do the same."]}, "values": {"volume_Å3_per_atom": 21.03, "density_g_per_cm3": 5.17, "formation_energy_eV_per_atom": -1.949, "band_gap_eV": 2.31, "least_direct_gap_eV": 3.28, "magnetic_order": "none"}, "structure": {"cell": {"a": 3.852, "c": 19.639}, "sites": [["Na", "3a", 0, 0, 0], ["Lu", "3b", 0, 0, 0.5], ["S", "6c", 0, 0, 0.2421]], "relaxed_in": "OFR2", "starting_structure": "a measured one from the Crystallography Open Database", "before_relaxation": {"space_group": "R-3m", "cell": {"a": 3.891, "c": 19.85}, "sites": [["Na", "3a", 0, 0, 0], ["Lu", "3b", 0, 0, 0.5], ["S", "6c", 0, 0, 0.2415]]}}, "measured": ["Measured at 300 K: a = 3.891 Å and c = 19.850 Å (Fábry et al., Acta Crystallographica C, 2014; COD 2019541). The relaxed volume is 3.0% smaller. In the measured cell, the relaxed fractional coordinates put every atom within 0.02 Å of its measured place."], "notes_on_the_results": {"notes": ["Relaxed NaLuS₂: space group R-3m, 4 atoms in the primitive cell, 21.03 Å³ per atom, 5.17 g/cm³", "Neighbours: Na has 6 S at 2.86 Å [NaS₆ octahedron, angles 85 to 95°]. Lu has 6 S at 2.67 Å [LuS₆ octahedron]. S has 3 Lu at 2.67 Å and 3 Na at 2.86 Å. The shortest Na–Na distance is 3.85 Å, Lu–Lu 3.85 Å and Na–Lu 3.96 Å.", "Formation energy: −1.949 eV per atom, from bcc Na (space group Im-3m), hcp Lu (space group P6_3/mmc) and orthorhombic S₈ (space group Fddd).", "Magnetism: no moments survive from a start with parallel spins.", "Band gap (OFR2): 2.31 eV, indirect, from Γ to the zone-boundary point k = (0, 0.5, 1). The least direct gap is 3.28 eV, at the zone-boundary point k = (0, 0.5, 1). Here k is in the reciprocal axes of the conventional cell."]}, "run_times": {"this_calculation": ["VASP, OFR2 single point, 2 runs (4 atoms): 47 s (64 k-points, spin-polarised, light settings) and 2.0 min (256 k-points) on 4 vCPUs.", "The learned potential PET-OMat, finite-difference Hessian to precondition DFT's relaxation (4 atoms): 11 s on 4 vCPUs (AMD EPYC).", "VASP, OFR2 relaxation (4 atoms, 64 k-points, 3 steps): 2.2 min on 4 vCPUs (Intel Xeon).", "VASP, OFR2 single point with band energies (4 atoms, 108 k-points, bands at 96 k-points): 3.2 min on 4 vCPUs (AMD EPYC).", "Together these used 34 vCPU-minutes."]}}